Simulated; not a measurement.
{"guest": "Cl", "face": "TiN(100)", "about": "Cl on the face and between the atoms under it. That bears on whether it gathers at the face of a growing film of TiN, or is buried in it.", "coverage": "1 Cl atom in the cell, or 1.4 on each nm²", "method": "Plane-wave PAW DFT in VASP 6.6.1, with its usual datasets at 450 eV. rev-vdW-DF2 made the structures, from the proposals of the learned potential PET-MAD. RPBE, BEEF-vdW and r²SCAN+rVV10 are single points on those, with all lengths scaled to each one's own lattice. The face is an ideal one, in a small cell with no other defect, and energies are electronic unless they say otherwise. The slab is Ti48N48, 10.6 Å thick with its lowest 32 atoms held, in a cell of 0.72 nm² by 24.1 Å. Its k-mesh is 3×3 for structures and 4×4 shifted for energies, which are extrapolated from a Gaussian smearing of 0.2 eV, and have a dipole correction. The slab's runs have no spin, and each state was tested for a magnet from one start in rev-vdW-DF2. Against rev-vdW-DF2's, lengths are +1.1% in RPBE, +0.6% in BEEF-vdW, +0.0% in r²SCAN+rVV10. A depth is measured from the surface that a ball of radius 4 Å traces as it rolls over the film's nuclei. An atom is on the face where that is negative, shallow down to 2.15 Å, and deep from there to 4.3 Å.", "search": "PET-MAD relaxed 48 starts of the atom, on the face and under it, and found 3 minima that leave the other atoms on their sites. DFT relaxed the lowest few of each zone, and also started in up to three shallow holes where PET-MAD has no minimum. A zone's state is the lowest that ended there. Any structure in which whole planes of the film had slid was set aside, even if lower, since these values are for the unfaulted film. PET-MAD then tried 12 bands between near minima, and 48 pushes of the atom. A top is the highest saddle that DFT converged on the lowest route that was found between two states, and was followed down on both sides. A route may begin at any site on the face whose depth is less than −0.8 Å, since moves along the face are taken to be easier. A lower state or route may exist, and a hop this near the face needn't have the bulk's barrier. Last, as a test, each buried state with a film atom over 0.6 Å off its clean site was shaken at random, by about 0.08 Å an atom, and relaxed again. One such shake can miss an unstable state.", "known_errors": ["Our check against measurements, mostly quoted ones, had only lone atoms in pure metals, with no halogen and only two on a lattice site. It added the interstitials' zero-point energies. For the deepest H's energy against the enthalpy of solution in the bulk, in 14 cases (H), rev-vdW-DF2 was off by a mean 0.11 eV (24% of their mean size), and by 21% in the changes between them, which met our mark. The first figure is 42% in RPBE, 52% in BEEF-vdW and 23% in r²SCAN+rVV10. For the face's state against the deepest, beside the enthalpy of segregation, in 15 cases (C, S, Si and H), rev-vdW-DF2 was off by a mean 0.29 eV (23% of their mean size), and by 56% in the changes between them, which missed our mark. The first figure is 25% in RPBE, 25% in BEEF-vdW and 30% in r²SCAN+rVV10. Those on a lattice site were off by 0.70 eV (50%) and 0.75 eV (79%), against measurements that we had marked beforehand as weak.", "For the barriers against measured ones, most of which are of diffusion in the bulk and were set beside the inner hop's, in 15 cases (C, H, N and O), rev-vdW-DF2 was off by a mean 0.24 eV (18% of their mean size), and by 34% in the changes between them, which missed our mark. The first figure is 17% in RPBE, 19% in BEEF-vdW and 19% in r²SCAN+rVV10.", "In random samples, the differences between a case's states and tops moved by a mean 0.01 eV (1% of their mean size) and at most 0.10 eV, in 174 cases, with two more k-points each way in rev-vdW-DF2. Lone atoms' formation energies then moved by a mean 0.01 eV (1% of their mean size) and at most 0.14 eV, in 171 cases. The Bader charges' grid wasn't tested.", "Our DFT code, a second code with its own datasets, differed on the energies between states and tops by a mean 0.02 eV (1% of their mean size) and at most 0.14 eV, in 122 cases, and in r²SCAN+rVV10 by a mean 0.02 eV (1% of their mean size) and at most 0.15 eV, in 122 cases. It didn't repeat the formation energies.", "On lattice sites, a larger slab moved those differences in rev-vdW-DF2 by a mean 0.11 eV (13% of their mean size) and at most 0.53 eV, in 18 cases, and the formation energies by a mean 0.09 eV (5% of their mean size) and at most 0.59 eV, in 20 cases.", "Between the atoms, a larger slab moved those differences in rev-vdW-DF2 by a mean 0.08 eV (4% of their mean size) and at most 0.37 eV, in 9 cases, and the formation energies by a mean 0.05 eV (4% of their mean size) and at most 0.20 eV, in 9 cases.", "With three times the starts, on the same potential, 1 of 119 states and 1 of 15 tops were new or over 0.05 eV lower."], "states": {"on the face": {"formation_energy_eV": {"from": "HCl less ½ H2, in the gas", "rev-vdW-DF2": -1.57, "RPBE": -1.26, "BEEF-vdW": -1.53, "r²SCAN+rVV10": -1.83, "range": "0.57 eV, 37% of their mean size", "signs": "agree"}, "in_rev-vdW-DF2": {"depth_Å": -2.36, "height_over_the_clean_face's_outermost_atoms_Å": 2.41, "nearest_neighbours_Å": {"Ti": [2.36]}, "bader_charge_e": -0.65, "largest_move_of_a_film_atom_Å": 0.23, "strain_energy_of_the_film_without_its_guests_on_the_structures_mesh_eV": 0.45, "wavenumbers_cm-1": "83 87 256", "it_and_its_neighbours_Å": "Cl 0.00 0.00 2.41; Ti 0.00 0.00 0.06"}}, "shallow": "No minimum was found that leaves the other atoms on their sites. DFT's starts there ended 2 on the face. The lowest structure at that depth, with one of the film's atoms moved by over 1.5 Å, lies +8.69 eV from the state on the face, in rev-vdW-DF2 on the structures' mesh.", "deep": {"formation_energy_eV": {"from": "HCl less ½ H2, in the gas", "rev-vdW-DF2": 10.3, "RPBE": 10.3, "BEEF-vdW": 10.18, "r²SCAN+rVV10": 10.63, "range": "0.45 eV, 4% of their mean size", "signs": "agree"}, "energy_over_that_on_the_face_eV": {"rev-vdW-DF2": 11.87, "RPBE": 11.56, "BEEF-vdW": 11.71, "r²SCAN+rVV10": 12.46, "range": "0.90 eV, 8% of their mean size", "signs": "agree"}, "in_rev-vdW-DF2": {"depth_Å": 3.21, "height_over_the_clean_face's_outermost_atoms_Å": -2.99, "nearest_neighbours_Å": {"Ti": [2.19, 2.19, 2.2, 2.2], "N": [2.27, 2.27, 2.29, 2.29]}, "bader_charge_e": -0.59, "largest_move_of_a_film_atom_Å": 0.77, "strain_energy_of_the_film_without_its_guests_on_the_structures_mesh_eV": 6.82, "wavenumbers_cm-1": "393 397 547", "it_and_its_neighbours_Å": "Cl 0.00 0.00 -2.99; Ti -1.12 1.12 -1.48; Ti 1.12 -1.12 -1.48; Ti -1.13 -1.14 -4.50; Ti 1.14 1.13 -4.50; N -1.19 1.19 -4.53; N 1.19 -1.19 -4.53; N 1.15 1.15 -1.38; N -1.15 -1.15 -1.38"}}}, "barriers": {"from the face to the deep state": "Unknown, which doesn't show that it's high. The search hadn't ended after 36 DFT calculations."}, "run_times": ["rev-vdW-DF2 single points on a crystal at several volumes in VASP (2 atoms): 486 s on 16 vCPUs (AMD EPYC).", "RPBE single points on a crystal at several volumes in VASP (2 atoms): 38 s on 16 vCPUs (AMD EPYC).", "BEEF-vdW single points on a crystal at several volumes in VASP (2 atoms): 399 s on 16 vCPUs (AMD EPYC).", "r²SCAN+rVV10 single points on a crystal at several volumes in VASP (2 atoms): 128 s on 16 vCPUs (AMD EPYC).", "a search with the learned potential PET-MAD, 4 runs (96 to 97 atoms): 50 to 2,432 s each on 16 vCPUs (AMD EPYC, Intel Xeon).", "rev-vdW-DF2 relaxation of a slab in VASP, with the learned potential PET-MAD choosing the steps, 9 runs (96 to 97 atoms): 1,122 to 19,703 s each on 16 vCPUs (AMD EPYC, Intel Xeon).", "rev-vdW-DF2 single point on a slab in VASP, with Bader's charges by critic2, 4 runs (96 to 97 atoms): 1,274 to 1,796 s each on 16 vCPUs (AMD EPYC).", "RPBE, BEEF-vdW and r²SCAN+rVV10 single points on a slab in VASP, 3 runs (96 to 97 atoms): 4,731 to 6,830 s each on 16 vCPUs (AMD EPYC, Intel Xeon).", "rev-vdW-DF2 test for spin in VASP (96 atoms): 16,120 s on 16 vCPUs (AMD EPYC).", "rev-vdW-DF2 test for spin, force constants of a guest, and single point without it in VASP, 3 runs (97 atoms): 14,253 to 25,152 s each on 16 vCPUs (AMD EPYC).", "rev-vdW-DF2 search for a saddle in VASP, with the learned potential PET-MAD choosing the steps (97 atoms): 5,415 s on 16 vCPUs (Intel Xeon).", "rev-vdW-DF2 relaxations from a saddle's two sides in VASP, with the learned potential PET-MAD choosing the steps (97 atoms): 6,757 s on 16 vCPUs (AMD EPYC).", "rev-vdW-DF2 band between two minima in VASP, with the learned potential PET-MAD choosing the steps (97 atoms): 29,538 s on 32 vCPUs (Intel Xeon).", "rev-vdW-DF2 relaxation of a molecule, and its single points in four functionals, in VASP, 2 runs (2 atoms): 132 to 182 s each on 16 vCPUs (AMD EPYC)."]}